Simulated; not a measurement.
{"formula": "Li6FeF8", "space_group": "Immm", "property": "band gap", "method": {"name": "HSE06, without phonons or spin–orbit coupling", "program": "dft", "known_error": "In our tests on 44 magnetic insulators of 3d metals, HSE06 missed the measured gap, mostly an edge of absorption, by 0.7 eV on average, and was usually too wide."}, "notes": ["Whether the gap is direct is judged in the zone of the magnetic cell, which is twice as large as the crystal's primitive cell and folds its bands.", "Excitations within a partly filled d shell can absorb light far below this gap.", "The remaining notes are on the crystal's structure and ground state.", "r²SCAN+U can choose the wrong magnetic order, or give one to a crystal that really has none.", "With a U, an order of the d orbitals can distort a crystal far more than it really does."], "values": {"band_gap_eV": 4.19, "gap_type": "direct", "least_direct_gap_eV": 4.19, "sizes_of_the_largest_moments_within_atomic_spheres_μB": {"Fe": 3.43}}, "structure": {"cell": {"a": 5.764, "b": 5.806, "c": 8.244}, "sites": [["Li", "2a", 0, 0, 0], ["Li", "2c", 0.5, 0.5, 0], ["Li", "8k", 0.25, 0.25, 0.25], ["Fe", "2b", 0, 0.5, 0.5], ["F", "4i", 0, 0, 0.2476], ["F", "4j", 0.5, 0, 0.2479], ["F", "8n", 0.2573, 0.2485, 0]], "relaxed_in": "r²SCAN+U (U = 2.5 eV on Fe)", "starting_structure": "a guess, made by putting other elements into a known structure and scaling its cell"}, "ground_state": {"method": "r²SCAN+U", "program": "dft", "energy_above_hull_meV_per_atom": 66, "band_gap_eV": 3.4, "magnetic_order": "antiferromagnetic"}, "notes_on_the_results": {"notes": ["The remaining notes are on the crystal's structure and ground state.", "The crystal's structure is within 0.1 Å of space group Fm-3m.", "The crystal's relaxation began in space group Fm-3m with 15 atoms in the primitive cell, and didn't keep that symmetry."]}, "run_times": {"this_property": ["HSE06 single point with band energies (30 atoms, 30 k-points, bands at 4 k-points, spin-polarised): 74 s on 16 vCPUs (Intel Xeon)."]}}